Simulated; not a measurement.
{"formula": "Co2CrGa", "space_group": "Fm-3m", "property": "vacancy", "of": {"defect": "Cr vacancy", "ends_as": "Co on Cr's site beside a vacancy of Co", "charge": 0}, "method": {"name": "r²SCAN supercell, relaxed in a fixed cell", "program": "dft", "known_error": "In 25 pure metals the vacancy's energy was 0.3 eV from the measured one on average and up to 1.1 eV off; no alloy or metallic compound was checked, and of magnetic compounds only two oxides, whose O vacancies were 0.3 and 0.9 eV too high."}, "notes": ["It is in a ferromagnetic supercell of 64 atoms that repeats every 9.8 Å.", "The remaining notes are on the crystal's structure and ground state.", "r²SCAN puts the magnetic metals Cr, Fe and Co too low in energy beside many of their compounds, so one that has been made can seem unstable, most of all where that element is among its competing phases.", "r²SCAN can give a metal moments that are too large, or that the real one lacks, and can choose the wrong order."], "caution": "Some of these results are doubtful; see the notes after them.", "values": {"formation_energy_with_its_atom_put_in_its_element_eV": 1.1, "the_same_with_no_atom_moved_eV": 2.63, "element_as": "antiferromagnetic bcc Cr (space group Im-3m)", "change_of_net_moment_muB": 3.7}, "structure": {"cell": {"a": 5.674}, "sites": [["Co", "8c", 0.25, 0.25, 0.25], ["Cr", "4a", 0, 0, 0], ["Ga", "4b", 0.5, 0.5, 0.5]], "relaxed_in": "r²SCAN", "starting_structure": "a measured one from the Crystallography Open Database"}, "ground_state": {"method": "r²SCAN", "program": "dft", "energy_above_hull_meV_per_atom": 35, "magnetic_order": "ferromagnetic"}, "notes_on_the_results": {"notes": ["Relaxing moves the nearest atoms: 8 Co by 0.01 to 2.42 Å inwards; 6 Ga by 0.01 Å outwards on average. One Co atom moves into the empty site and leaves its own, so the defect is an antisite beside a vacancy of Co. The distances that shorten by 0.4 Å or more, to under 3.6 Å, are 3 Co–Co from 4.01 to 2.42 Å, 3 Co–Co from 2.84 to 2.43 Å, 1 Co–Co from 4.91 to 2.44 Å and 3 Co–Ga from 4.70 to 2.90 Å.", "A learned potential (PET-OMat) gave DFT its first guess. It also pushed the atoms around this vacancy to look for other minima, and the lowest that it reached in that way led DFT to the form that counts. Such a search can miss a still lower one. Also relaxed: the same site from its first guess, 1.08 eV higher (its largest move is Co's 0.17 Å). That comparison is only on the relaxation's coarser k-points.", "The crystal lies above a mixture that has elemental Cr, so Cr's chemical potential in it may be above the element's, which would raise the energy by as much.", "The remaining notes are on the crystal's structure and ground state.", "Its volume ends 7% smaller than in the measured structure from which it began, which is beyond the usual error."]}, "run_times": {"this_property": ["The learned potential PET-OMat, relaxations of a supercell with a vacancy (63 atoms, 1 defect position): 27 s on 16 vCPUs (Intel Xeon).", "r²SCAN relaxation in a fixed cell, 3 runs (3×3×3 k-mesh, spin-polarised): from 76 s (63 atoms, 9 steps) to 2.4 min (63 atoms, 4 steps) on 16 vCPUs (Intel Xeon), summing to 5.4 min.", "r²SCAN single point, 2 runs (4 atoms, spin-polarised): 6 s (432 k-points) and 15 s (3,456 k-points) on 4 vCPUs (Intel Xeon).", "r²SCAN single point, 2 runs (63 atoms, spin-polarised): 50 s (3×3×3 k-mesh) and 6.5 min (6×6×6 k-mesh) on 16 vCPUs.", "Together these used 3.5 vCPU-hours.", "Its runs, timed or not, include those on the perfect crystal, but not any shared ones behind its element's energy."]}}